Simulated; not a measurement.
{"formula": "K3La3ZrSe8", "space_group": "R-3m", "property": "electric field gradients and quadrupole couplings", "method": {"name": "r²SCAN+rVV10", "program": "dft", "known_error": "In our tests on 74 crystals, 83 quadrupole couplings of various elements lay typically 10% from the measured ones, and within 25% four times in five, though small ones can be far off."}, "notes": ["The gradients are for atoms at rest. Vzz is the tensor's principal value of largest size. A coupling is the size of eQVzz/h, for the isotope's tabulated quadrupole moment Q (Stone, IAEA, INDC(NDS)-0833, 2021). A site's number counts its element's sites in the structure's order.", "The remaining notes are on the crystal's structure and ground state.", "The gap in r²SCAN+rVV10 is typically 20 to 30% too narrow, by our tests."], "values": {"sites": {"K": {"Vzz_1e21_V_per_m2": -1.25, "asymmetry": 0.18, "isotope": "39K", "quadrupole_coupling_size_MHz": 1.82, "highest_NQR_line_MHz": 0.916}, "La": {"Vzz_1e21_V_per_m2": 6.19, "asymmetry": 0.15, "Vzz_axis": "at 83° to its shortest bond (to Se)", "isotope": "139La", "quadrupole_coupling_size_MHz": 30.8, "highest_NQR_line_MHz": 6.6}, "Zr": {"Vzz_1e21_V_per_m2": 0.36, "asymmetry": 0.0, "isotope": "91Zr", "quadrupole_coupling_size_MHz": 1.51, "highest_NQR_line_MHz": 0.454}, "Se1": {"Vzz_1e21_V_per_m2": 2.56, "asymmetry": 0.0}, "Se2": {"Vzz_1e21_V_per_m2": 4.92, "asymmetry": 0.37}}}, "structure": {"cell": {"a": 8.589, "c": 22.922}, "sites": [["K", "9d", 0.5, 0, 0.5], ["La", "9e", 0.5, 0, 0], ["Zr", "3a", 0, 0, 0], ["Se", "6c", 0, 0, 0.2607], ["Se", "18h", 0.1525, 0.8475, 0.0672]], "relaxed_in": "r²SCAN+rVV10", "starting_structure": "a calculated one from the Alexandria database"}, "ground_state": {"method": "r²SCAN+rVV10", "program": "dft", "energy_above_hull_meV_per_atom": 31, "magnetic_order": "none"}, "notes_on_the_results": {"notes": ["Among the atoms of La, Vzz lies along 3 different directions."]}, "run_times": {"this_property": ["r²SCAN+rVV10 single point with electric field gradients (15 atoms, 108 k-points): 43 s on 4 vCPUs (Intel Xeon)."]}}